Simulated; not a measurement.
{"guest": "O", "face": "tetragonal MoSi₂(110)", "about": "O on the face and between the atoms under it. That bears on whether it gathers at the face of a growing film of MoSi2, or is buried in it. The face was cut from the crystal with a = 3.22, c = 7.87 Å, with Mo and Si outermost.", "coverage": "1 O atom in the cell, or 1.9 on each nm²", "method": "Plane-wave PAW DFT in VASP 6.6.1, with its usual datasets at 450 eV. rev-vdW-DF2 made the structures, from the proposals of the learned potential PET-MAD. RPBE, BEEF-vdW and r²SCAN+rVV10 are single points on those, with all lengths scaled to each one's own lattice. The face is an ideal one, in a small cell with no other defect, and energies are electronic unless they say otherwise. The slab is Mo18Si36, 11.4 Å thick with its lowest 18 atoms held, in a cell of 0.54 nm² by 24.9 Å. Its k-mesh is 3×3 for structures and 5×5 for energies, which are extrapolated from a Gaussian smearing of 0.2 eV, and have a dipole correction. The slab's runs have no spin, and each state was tested for a magnet from one start in rev-vdW-DF2. Against rev-vdW-DF2's, lengths are +0.5% in RPBE, +0.0% in BEEF-vdW, -0.5% in r²SCAN+rVV10. A depth is measured from the surface that a ball of radius 4 Å traces as it rolls over the film's nuclei. An atom is on the face where that is negative, shallow down to 2.15 Å, and deep from there to 4.3 Å.", "search": "PET-MAD relaxed 130 starts of the atom, on the face and under it, and found 19 minima that leave the other atoms on their sites. DFT relaxed the lowest few of each zone. A zone's state is the lowest that ended there. Any structure in which whole planes of the film had slid was set aside, even if lower, since these values are for the unfaulted film. PET-MAD then tried 41 bands between near minima, and 48 pushes of the atom. A top is the highest saddle that DFT converged on the lowest route that was found between two states, and was followed down on both sides. A route may begin at any site on the face whose depth is less than −0.8 Å, since moves along the face are taken to be easier. A lower state or route may exist, and a hop this near the face needn't have the bulk's barrier. Last, as a test, each buried state with a film atom over 0.6 Å off its clean site was shaken at random, by about 0.08 Å an atom, and relaxed again. One such shake can miss an unstable state.", "known_errors": ["Our check against measurements, mostly quoted ones, had only lone atoms in pure metals, with no halogen and only two on a lattice site. It added the interstitials' zero-point energies. For the deepest H's energy against the enthalpy of solution in the bulk, in 14 cases (H), rev-vdW-DF2 was off by a mean 0.11 eV (24% of their mean size), and by 21% in the changes between them, which met our mark. The first figure is 42% in RPBE, 52% in BEEF-vdW and 23% in r²SCAN+rVV10. For the face's state against the deepest, beside the enthalpy of segregation, in 15 cases (C, S, Si and H), rev-vdW-DF2 was off by a mean 0.29 eV (23% of their mean size), and by 56% in the changes between them, which missed our mark. The first figure is 25% in RPBE, 25% in BEEF-vdW and 30% in r²SCAN+rVV10. Those on a lattice site were off by 0.70 eV (50%) and 0.75 eV (79%), against measurements that we had marked beforehand as weak.", "For the barriers against measured ones, most of which are of diffusion in the bulk and were set beside the inner hop's, in 15 cases (C, H, N and O), rev-vdW-DF2 was off by a mean 0.24 eV (18% of their mean size), and by 34% in the changes between them, which missed our mark. The first figure is 17% in RPBE, 19% in BEEF-vdW and 19% in r²SCAN+rVV10.", "In random samples, the differences between a case's states and tops moved by a mean 0.01 eV (1% of their mean size) and at most 0.10 eV, in 174 cases, with two more k-points each way in rev-vdW-DF2. Lone atoms' formation energies then moved by a mean 0.01 eV (1% of their mean size) and at most 0.14 eV, in 171 cases. The Bader charges' grid wasn't tested.", "Our DFT code, a second code with its own datasets, differed on the energies between states and tops by a mean 0.02 eV (1% of their mean size) and at most 0.14 eV, in 122 cases, and in r²SCAN+rVV10 by a mean 0.02 eV (1% of their mean size) and at most 0.15 eV, in 122 cases. It didn't repeat the formation energies.", "On lattice sites, a larger slab moved those differences in rev-vdW-DF2 by a mean 0.11 eV (13% of their mean size) and at most 0.53 eV, in 18 cases, and the formation energies by a mean 0.09 eV (5% of their mean size) and at most 0.59 eV, in 20 cases.", "Between the atoms, a larger slab moved those differences in rev-vdW-DF2 by a mean 0.08 eV (4% of their mean size) and at most 0.37 eV, in 9 cases, and the formation energies by a mean 0.05 eV (4% of their mean size) and at most 0.20 eV, in 9 cases.", "With three times the starts, on the same potential, 1 of 119 states and 1 of 15 tops were new or over 0.05 eV lower."], "states": {"on the face": {"formation_energy_eV": {"from": "H2O less H2, in the gas", "rev-vdW-DF2": -1.04, "RPBE": -0.65, "BEEF-vdW": -0.93, "r²SCAN+rVV10": -1.04, "range": "0.39 eV, 43% of their mean size", "signs": "agree"}, "in_rev-vdW-DF2": {"depth_Å": -1.45, "height_over_the_clean_face's_outermost_atoms_Å": 1.16, "nearest_neighbours_Å": {"Si": [1.83, 1.83], "Mo": [2.24]}, "bader_charge_e": -1.49, "largest_move_of_a_film_atom_Å": 0.08, "strain_energy_of_the_film_without_its_guests_on_the_structures_mesh_eV": 0.12, "wavenumbers_cm-1": "221 322 502", "it_and_its_neighbours_Å": "O 0.00 0.00 1.16; Si 0.23 -1.40 0.02; Si -1.10 0.90 0.02; Mo 1.60 0.92 -0.10"}}, "shallow": {"formation_energy_eV": {"from": "H2O less H2, in the gas", "rev-vdW-DF2": 1.11, "RPBE": 1.8, "BEEF-vdW": 1.41, "r²SCAN+rVV10": 1.42, "range": "0.69 eV, 48% of their mean size", "signs": "agree"}, "energy_over_that_on_the_face_eV": {"rev-vdW-DF2": 2.15, "RPBE": 2.45, "BEEF-vdW": 2.34, "r²SCAN+rVV10": 2.46, "range": "0.31 eV, 13% of their mean size", "signs": "agree"}, "in_rev-vdW-DF2": {"depth_Å": 0.45, "height_over_the_clean_face's_outermost_atoms_Å": -0.21, "nearest_neighbours_Å": {"Si": [1.75], "Mo": [2.19]}, "bader_charge_e": -1.31, "largest_move_of_a_film_atom_Å": 1.4, "strain_energy_of_the_film_without_its_guests_on_the_structures_mesh_eV": 1.62, "wavenumbers_cm-1": "234 254 522", "it_and_its_neighbours_Å": "O 0.00 0.00 -0.21; Si -1.04 -0.13 1.20; Mo 2.19 -0.03 -0.19"}}, "deep": {"formation_energy_eV": {"from": "H2O less H2, in the gas", "rev-vdW-DF2": 2.74, "RPBE": 3.42, "BEEF-vdW": 3.2, "r²SCAN+rVV10": 3.13, "range": "0.68 eV, 22% of their mean size", "signs": "agree"}, "energy_over_that_on_the_face_eV": {"rev-vdW-DF2": 3.78, "RPBE": 4.08, "BEEF-vdW": 4.12, "r²SCAN+rVV10": 4.17, "range": "0.39 eV, 10% of their mean size", "signs": "agree"}, "in_rev-vdW-DF2": {"depth_Å": 3.15, "height_over_the_clean_face's_outermost_atoms_Å": -3.36, "nearest_neighbours_Å": {"Si": [1.8, 1.82], "Mo": [2.07, 2.07]}, "bader_charge_e": -1.6, "largest_move_of_a_film_atom_Å": 0.37, "strain_energy_of_the_film_without_its_guests_on_the_structures_mesh_eV": 1.64, "wavenumbers_cm-1": "470 478 625", "it_and_its_neighbours_Å": "O 0.00 0.00 -3.36; Si -1.28 -0.10 -4.62; Si 0.73 1.07 -2.10; Mo -0.66 -1.46 -2.05; Mo 1.59 -0.14 -4.68"}}}, "barriers": {"rates": "By transition-state theory for one atom, at kT/h over the highest in free energy of the top and the two states, with no tunnelling or count of equivalent paths. Only that atom vibrates, harmonically and as in rev-vdW-DF2, with modes under 50 cm⁻¹ raised to that. At a top it has the two modes across its own motion.", "°C": [200, 300, 400], "from the face to the shallow state": {"route": "PET-MAD's route has 1 saddle. DFT tried the tops of 2 routes.", "inward": {"barrier_eV": {"rev-vdW-DF2": 2.15, "RPBE": 2.45, "BEEF-vdW": 2.34, "r²SCAN+rVV10": 2.46, "range": "0.31 eV, 13% of their mean size"}, "rev-vdW-DF2_zero_point_change_to_the_top_eV": -0.02, "rev-vdW-DF2_prefactor_at_300_°C_per_s": "6.5e+12", "log10_rate_constant_per_s": {"rev-vdW-DF2": [-9.9, -5.9, -3.1], "RPBE": [-13.1, -8.4, -5.2], "BEEF-vdW": [-11.8, -7.4, -4.3], "r²SCAN+rVV10": [-13.2, -8.6, -5.4], "range": [3.3, 2.7, 2.3]}}, "outward": {"barrier_eV": {"rev-vdW-DF2": 0.0, "RPBE": 0.0, "BEEF-vdW": 0.0, "r²SCAN+rVV10": 0.0, "range": "0.00 eV, of values near zero"}, "rev-vdW-DF2_zero_point_change_to_the_top_eV": -0.02, "rev-vdW-DF2_prefactor_at_300_°C_per_s": "5.9e+12", "log10_rate_constant_per_s": {"rev-vdW-DF2": [12.9, 12.9, 12.9], "RPBE": [13.0, 13.1, 13.1], "BEEF-vdW": [13.0, 13.1, 13.1], "r²SCAN+rVV10": [13.0, 13.0, 13.0], "range": [0.1, 0.2, 0.2]}}, "top_in_rev-vdW-DF2": {"depth_Å": 0.37, "height_over_the_clean_face's_outermost_atoms_Å": -0.12, "nearest_neighbours_Å": {"Si": [1.74]}, "bader_charge_e": -1.31, "largest_move_of_a_film_atom_Å": 1.46, "strain_energy_of_the_film_without_its_guests_on_the_structures_mesh_eV": 1.54, "wavenumbers_cm-1": "233 482", "it_and_its_neighbours_Å": "O 0.00 0.00 -0.12; Si -1.07 -0.18 1.25"}, "minima_on_its_two_sides_in_rev-vdW-DF2": {"outer": {"is": "on the face", "depth_Å": -1.32, "eV_against_the_top_on_the_structures_mesh": -1.93}, "inner": {"is": "shallow", "depth_Å": 0.45, "eV_against_the_top_on_the_structures_mesh": -0.01}}}, "from the shallow state to the deep state": {"route": "PET-MAD's route has 3 saddles, of which DFT tried the highest 3. DFT tried the tops of 2 routes.", "inward": {"barrier_eV": {"rev-vdW-DF2": 2.45, "RPBE": 2.41, "BEEF-vdW": 2.58, "r²SCAN+rVV10": 2.57, "range": "0.17 eV, 7% of their mean size"}, "rev-vdW-DF2_zero_point_change_to_the_top_eV": -0.01, "rev-vdW-DF2_prefactor_at_300_°C_per_s": "4.3e+12", "log10_rate_constant_per_s": {"rev-vdW-DF2": [-13.4, -8.8, -5.6], "RPBE": [-13.0, -8.5, -5.4], "BEEF-vdW": [-14.8, -10.0, -6.6], "r²SCAN+rVV10": [-14.7, -9.9, -6.6], "range": [1.8, 1.5, 1.2]}}, "outward": {"barrier_eV": {"rev-vdW-DF2": 0.81, "RPBE": 0.79, "BEEF-vdW": 0.79, "r²SCAN+rVV10": 0.86, "range": "0.07 eV, 9% of their mean size"}, "rev-vdW-DF2_zero_point_change_to_the_top_eV": -0.04, "rev-vdW-DF2_prefactor_at_300_°C_per_s": "1.1e+13", "log10_rate_constant_per_s": {"rev-vdW-DF2": [4.8, 6.2, 7.3], "RPBE": [5.0, 6.5, 7.5], "BEEF-vdW": [5.0, 6.5, 7.5], "r²SCAN+rVV10": [4.3, 5.8, 6.9], "range": [0.7, 0.7, 0.6]}}, "top_in_rev-vdW-DF2": {"depth_Å": 2.82, "height_over_the_clean_face's_outermost_atoms_Å": -2.99, "nearest_neighbours_Å": {"Si": [1.86, 1.88, 1.89], "Mo": [2.02]}, "bader_charge_e": -1.65, "largest_move_of_a_film_atom_Å": 0.48, "strain_energy_of_the_film_without_its_guests_on_the_structures_mesh_eV": 1.76, "wavenumbers_cm-1": "318 597", "it_and_its_neighbours_Å": "O 0.00 0.00 -2.99; Si 1.38 0.91 -2.13; Si -1.46 0.88 -2.19; Si -0.73 -0.25 -4.72; Mo -0.09 -1.76 -2.00"}, "minima_on_its_two_sides_in_rev-vdW-DF2": {"outer": {"is": "deep", "depth_Å": 2.69, "eV_against_the_top_on_the_structures_mesh": -0.31}, "inner": {"is": "deep", "depth_Å": 3.15, "eV_against_the_top_on_the_structures_mesh": -0.78}}}}, "notes_on_the_results": {"doubts": ["The shallow state has one of the film's atoms 1.4 Å off its site, so its energy includes that rearrangement."]}, "run_times": ["rev-vdW-DF2 single points on a crystal at several volumes in VASP (3 atoms): 444 s on 16 vCPUs (AMD EPYC).", "RPBE single points on a crystal at several volumes in VASP (3 atoms): 72 s on 16 vCPUs (AMD EPYC).", "BEEF-vdW single points on a crystal at several volumes in VASP (3 atoms): 454 s on 16 vCPUs (AMD EPYC).", "r²SCAN+rVV10 single points on a crystal at several volumes in VASP (3 atoms): 568 s on 16 vCPUs (AMD EPYC).", "a search with the learned potential PET-MAD, 6 runs (54 to 55 atoms): 20 to 1,936 s each on 16 vCPUs (AMD EPYC, Intel Xeon).", "rev-vdW-DF2 relaxation of a slab in VASP, with the learned potential PET-MAD choosing the steps, 12 runs (54 to 55 atoms): 307 to 1,883 s each on 16 vCPUs (AMD EPYC, Intel Xeon).", "rev-vdW-DF2 single point on a slab in VASP, with Bader's charges by critic2, 6 runs (54 to 55 atoms): 416 to 737 s each on 16 vCPUs (AMD EPYC, Intel Xeon).", "RPBE, BEEF-vdW and r²SCAN+rVV10 single points on a slab in VASP, 6 runs (54 to 55 atoms): 1,971 to 2,994 s each on 16 vCPUs (AMD EPYC, Intel Xeon).", "rev-vdW-DF2 test for spin in VASP (54 atoms): 5,185 s on 16 vCPUs (AMD EPYC).", "rev-vdW-DF2 test for spin, force constants of a guest, and single point without it in VASP, 5 runs (55 atoms): 1,771 to 3,094 s each on 16 vCPUs (AMD EPYC, Intel Xeon).", "rev-vdW-DF2 search for a saddle in VASP, with the learned potential PET-MAD choosing the steps, 6 runs (55 atoms): 691 to 2,632 s each on 16 vCPUs (AMD EPYC, Intel Xeon).", "rev-vdW-DF2 relaxations from a saddle's two sides in VASP, with the learned potential PET-MAD choosing the steps, 2 runs (55 atoms): 1,320 to 1,628 s each on 16 vCPUs (Intel Xeon).", "rev-vdW-DF2 band between two minima in VASP, with the learned potential PET-MAD choosing the steps (55 atoms): 946 s on 32 vCPUs (AMD EPYC).", "rev-vdW-DF2 relaxation of a molecule, and its single points in four functionals, in VASP, 2 runs (2 to 3 atoms): 132 to 209 s each on 16 vCPUs (AMD EPYC)."]}